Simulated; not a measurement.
{"formula": "ScAuGe", "space_group": "F-43m", "property": "band gap", "method": {"name": "HSE06, without phonons or spin–orbit coupling, but for the values that name the coupling", "program": "dft", "known_error": "In our tests on 27 semiconductors to which it gave under 1 eV, HSE06 missed the measured gap by 0.2 eV on average."}, "notes": ["The change that spin–orbit coupling makes to the gap is from HSE06 made self-consistent with it.", "In our tests on 16 gaps under 4 eV, HSE06 with the coupling was 0.2 eV narrower than measured on average, and it can be 1 eV narrower in an ionic crystal."], "caution": "The crystal's structure or ground state is in some doubt; see the notes after the results.", "values": {"band_gap_eV": 0.5, "gap_type": "indirect", "valence_top_at": "Γ", "conduction_bottom_at": "X", "least_direct_gap_eV": 1.26, "least_direct_gap_at": "Γ", "band_gap_with_spin_orbit_eV": 0.34, "least_direct_gap_with_spin_orbit_eV": 1.06}, "structure": {"cell": {"a": 6.234}, "sites": [["Sc", "4a", 0, 0, 0], ["Au", "4c", 0.25, 0.25, 0.25], ["Ge", "4b", 0.5, 0.5, 0.5]], "relaxed_in": "r²SCAN", "starting_structure": "a calculated one from the Materials Project"}, "ground_state": {"method": "r²SCAN", "program": "dft", "energy_above_hull_meV_per_atom": 11, "band_gap_eV": 0.39, "band_gap_with_spin_orbit_eV": 0.23, "magnetic_order": "none"}, "notes_on_the_results": {"notes": ["The remaining notes are on the crystal's structure and ground state.", "The crystal lies 11 meV per atom above another structure of this formula, a measured one (COD 1510169) in space group P6_3mc."]}, "run_times": {"this_property": ["HSE06 single point, 2 runs (3 atoms): 5 s (4×4×4 k-mesh) and 7 s (6×6×6 k-mesh) on 16 vCPUs (AMD EPYC).", "HSE06+SOC single point (3 atoms, 4×4×4 k-mesh): 17 s on 16 vCPUs (AMD EPYC).", "Together these used 7.7 vCPU-minutes."]}}